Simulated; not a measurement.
{"material": "Ga(010) on C(111) (diamond structure)", "family": "metal films on covalent crystals", "design": {"metal": "Ga(010)", "substrate": "diamond(111)"}, "interface": "Ga(010) on C(111) (diamond structure)", "metal_structure": "α-gallium", "model": "A clean film on a clean face, at 0 K. It is strained to a common cell with at least six of its atoms to a layer, and never to a smaller one or a multiple of that, even where the two lattices match, so it usually meets the face at many different sites. The work of adhesion is the work to part them, or twice the metal's surface energy if that is less. The contact angle follows from it by the Young–Dupré equation.", "method": "r²SCAN+rVV10 with PAW at 450 eV, in the DFT code. The learned potential PET-MAD searched for the face's reconstruction and the film's placing, and DFT relaxed the lowest that it found, with the ceramic's lower half held and the film's outer layers rigid. There is no dipole correction. The ceramic's surface energy is for a slab 32 Å thick, with four times the layers of the one under the film and all its atoms free, by r²SCAN+rVV10, with its own PAW datasets and a smooth cutoff centred on 450 eV, with a dipole correction and 0.05 eV of smearing. A slab half as thick gives the same within 1%. Each material's crystal, the ceramic's surface energy, the metal's and an insulator's band edges were calculated once beforehand, and aren't among this design's timed runs. The crystals and edges are from the DFT code, and a surface energy whose method isn't given above is from the DFT code.", "check_against_measurements": {"summary": "This method failed its check. The work of adhesion was compared with published wetting, mostly read at second hand. Nearly all is of liquid drops, whose works were divided by 0.78, the median ratio of the liquids' measured tensions to the calculated surface energies. On 27 pairs, changes were 0.65 J/m² off, where 0.45 was allowed and predicting none gives 0.61, and the values were 0.7 J/m² too high on average, perhaps because the measured faces were oxidised. Changes of metal on one crystal were 0.44 off, against 0.70, and changes of crystal 0.92, against 0.36. The angle was not scored, and the height and the barrier are unchecked. Only six of the listed crystals were compared, and no film of Sb, Bi or a compound.", "properties": {}}, "known_limit": "The work to part is the strained film's, while the metal's surface energy is the unstrained one. The contact angle, the cap on the work of adhesion and any interface energy therefore mix the two, and may be biased where the strain changes the film's area by over 5%, as it does in this cell. The size of that bias wasn't calculated.", "caution": "Some of these results are doubtful; see the notes after them.", "work_of_adhesion_J_per_m2": 0.89, "work_to_part_J_per_m2": 0.89, "work_to_part_before_sides_relax_J_per_m2": 1.94, "work_to_part_by_PET_MAD_J_per_m2": 0.47, "given_back_as_sides_relax_J_per_m2": {"film": 0.21, "ceramic": 0.85}, "contact_angle_degrees": 109, "metal_surface_energy_J_per_m2": 1.32, "ceramic_surface_energy_mean_of_both_faces_J_per_m2": 4.15, "first_layer_above_highest_ceramic_atom_angstrom": 1.94, "first_layer_to_nearest_ceramic_atom": {"Ga–C": {"least_angstrom": 2.08, "mean_angstrom": 2.11, "film_atoms": 6, "film_atoms_near_the_least": 6, "near_means_within_angstrom": 0.35}}, "in_the_top_angstrom_of_a_cell_of_the_bare_face": "4 C", "area_angstrom2": 54.8, "film_principal_strains": [-0.0296, -0.06], "angle_as_laid_between_film_shortest_in_plane_bond_and_face_shortest_repeat_degrees": 34.4, "k_mesh": [6, 2, 1], "electron_barrier_with_HSE06_edges_eV": 3.77, "ceramic_HSE06_gap_on_its_mesh_eV": 5.34, "barrier_range_over_the_middle_atoms_eV": 0.31, "barrier_definition": "The bulk's HSE06 conduction edge, lined up on the electrostatic potential at the slab's middle atoms, less the slab's r²SCAN+rVV10 Fermi level. The range is the span of those atoms' line-ups. That span is between single sites of a thin, relaxed slab, and isn't the mean's error. In 173 test designs the innermost atoms alone moved the mean by at most about 0.25 eV.", "bulk_HSE06_and_r2SCAN_edges_seconds_on_16_CPUs": 7, "crystals": ["Ga is indexed in Cmce, with a = 4.461 Å, b = 7.564 Å, c = 4.491 Å, as DFT relaxed it."], "structure_relaxed_by_PET_MAD": {"cell_angstrom": [[3.774, -2.179, 0.0], [6.29, 10.894, 0.0], [0.0, 0.0, 29.447]], "elements": ["C", "C", "C", "C", "C", "C", "C", "C", "C", "C", "C", "C", "C", "C", "C", "C", "C", "C", "C", "C", "C", "C", "C", "C", "C", "C", "C", "C", "C", "C", "C", "C", "C", "C", "C", "C", "C", "C", "C", "C", "C", "C", "C", "C", "C", "C", "C", "C", "C", "C", "C", "C", "C", "C", "C", "C", "C", "C", "C", "C", "C", "C", "C", "C", "C", "C", "C", "C", "C", "C", "C", "C", "C", "C", "C", "C", "C", "C", "C", "C", "Ga", "Ga", "Ga", "Ga", "Ga", "Ga", "Ga", "Ga", "Ga", "Ga", "Ga", "Ga", "Ga", "Ga", "Ga", "Ga", "Ga", "Ga", "Ga", "Ga", "Ga", "Ga", "Ga", "Ga", "Ga", "Ga", "Ga", "Ga", "Ga", "Ga", "Ga", "Ga", "Ga", "Ga", "Ga", "Ga"], "positions_angstrom": [[3.088, 1.123, 5.502], [4.346, 3.302, 5.502], [5.604, 5.48, 5.502], [6.862, 7.659, 5.502], [1.83, -1.056, 5.502], [1.926, 3.247, 6.195], [3.184, 5.425, 6.195], [4.442, 7.604, 6.195], [5.7, 9.783, 6.195], [0.668, 1.068, 6.195], [1.863, 0.378, 5.5], [3.121, 2.557, 5.5], [4.379, 4.736, 5.5], [5.637, 6.915, 5.5], [6.895, 9.094, 5.5], [4.274, 0.439, 6.2], [5.532, 2.618, 6.2], [6.79, 4.796, 6.2], [8.048, 6.975, 6.2], [3.016, -1.74, 6.2], [1.195, 0.762, 7.734], [2.453, 2.941, 7.734], [3.711, 5.12, 7.734], [4.969, 7.299, 7.734], [6.227, 9.478, 7.734], [3.811, 0.705, 7.754], [5.069, 2.884, 7.754], [6.327, 5.063, 7.754], [7.585, 7.242, 7.754], [2.553, -1.474, 7.754], [0.0, 0.0, 8.259], [1.258, 2.179, 8.259], [2.516, 4.358, 8.259], [3.774, 6.537, 8.259], [5.032, 8.715, 8.259], [2.516, -0.0, 8.259], [3.774, 2.179, 8.259], [5.032, 4.358, 8.259], [6.29, 6.537, 8.259], [7.548, 8.715, 8.259], [-0.001, 0.002, 9.91], [1.255, 2.179, 9.911], [2.512, 4.36, 9.906], [3.768, 6.54, 9.912], [5.028, 8.717, 9.907], [2.512, 0.003, 9.744], [3.764, 2.183, 9.741], [5.024, 4.365, 9.742], [6.28, 6.539, 9.742], [7.54, 8.721, 9.74], [2.566, 1.421, 10.322], [3.826, 3.602, 10.302], [5.075, 5.785, 10.328], [6.341, 7.957, 10.303], [1.312, -0.755, 10.318], [4.982, 1.48, 10.329], [6.239, 3.663, 10.342], [7.497, 5.838, 10.346], [8.758, 8.017, 10.328], [3.73, -0.7, 10.353], [1.97, 1.803, 12.76], [3.144, 3.977, 12.551], [4.468, 6.128, 12.828], [5.68, 8.362, 12.574], [0.671, -0.428, 12.729], [4.494, 1.758, 11.849], [5.764, 3.94, 11.841], [7.018, 6.109, 11.843], [8.266, 8.302, 11.851], [3.261, -0.431, 11.849], [0.58, 1.11, 12.827], [1.912, 3.274, 12.565], [3.092, 5.438, 12.724], [4.374, 7.678, 12.759], [5.673, 9.78, 12.543], [3.062, 1.13, 11.839], [4.338, 3.309, 11.844], [5.566, 5.501, 11.845], [6.845, 7.662, 11.842], [1.811, -1.04, 11.837], [6.137, 2.699, 14.699], [8.142, 6.247, 14.75], [10.151, 10.031, 14.828], [8.686, 3.616, 14.826], [10.632, 7.364, 14.698], [12.702, 10.874, 14.748], [4.215, 3.741, 16.294], [6.309, 7.41, 16.31], [8.28, 11.065, 16.335], [6.741, 4.693, 16.331], [8.713, 8.402, 16.288], [10.85, 12.06, 16.303], [7.193, 4.443, 18.741], [9.29, 8.074, 18.741], [11.386, 11.706, 18.741], [7.39, 1.908, 18.741], [9.487, 5.54, 18.741], [11.583, 9.171, 18.741], [5.306, 5.532, 20.166], [7.403, 9.164, 20.166], [9.5, 12.795, 20.166], [5.503, 2.998, 20.166], [7.6, 6.629, 20.166], [9.696, 10.26, 20.166], [6.145, 2.627, 22.523], [8.242, 6.258, 22.523], [10.338, 9.89, 22.523], [8.438, 3.724, 22.523], [10.535, 7.355, 22.523], [12.632, 10.987, 22.523], [4.258, 3.716, 23.948], [6.355, 7.348, 23.948], [8.451, 10.979, 23.948], [6.552, 4.813, 23.948], [8.648, 8.445, 23.948], [10.745, 12.076, 23.948]]}, "structure_relaxed_by_DFT": {"cell_angstrom": [[3.774, -2.179, 0.0], [6.29, 10.894, 0.0], [0.0, 0.0, 29.447]], "elements": ["C", "C", "C", "C", "C", "C", "C", "C", "C", "C", "C", "C", "C", "C", "C", "C", "C", "C", "C", "C", "C", "C", "C", "C", "C", "C", "C", "C", "C", "C", "C", "C", "C", "C", "C", "C", "C", "C", "C", "C", "C", "C", "C", "C", "C", "C", "C", "C", "C", "C", "C", "C", "C", "C", "C", "C", "C", "C", "C", "C", "C", "C", "C", "C", "C", "C", "C", "C", "C", "C", "C", "C", "C", "C", "C", "C", "C", "C", "C", "C", "Ga", "Ga", "Ga", "Ga", "Ga", "Ga", "Ga", "Ga", "Ga", "Ga", "Ga", "Ga", "Ga", "Ga", "Ga", "Ga", "Ga", "Ga", "Ga", "Ga", "Ga", "Ga", "Ga", "Ga", "Ga", "Ga", "Ga", "Ga", "Ga", "Ga", "Ga", "Ga", "Ga", "Ga", "Ga", "Ga"], "positions_angstrom": [[3.088, 1.123, 5.502], [4.346, 3.302, 5.502], [5.604, 5.48, 5.502], [6.862, 7.659, 5.502], [1.83, -1.056, 5.502], [1.926, 3.247, 6.195], [3.184, 5.425, 6.195], [4.442, 7.604, 6.195], [5.7, 9.783, 6.195], [0.668, 1.068, 6.195], [1.863, 0.378, 5.5], [3.121, 2.557, 5.5], [4.379, 4.736, 5.5], [5.637, 6.915, 5.5], [6.895, 9.094, 5.5], [4.274, 0.439, 6.2], [5.532, 2.618, 6.2], [6.79, 4.796, 6.2], [8.048, 6.975, 6.2], [3.016, -1.74, 6.2], [1.195, 0.762, 7.734], [2.453, 2.941, 7.734], [3.711, 5.12, 7.734], [4.969, 7.299, 7.734], [6.227, 9.478, 7.734], [3.811, 0.705, 7.754], [5.069, 2.884, 7.754], [6.327, 5.063, 7.754], [7.585, 7.242, 7.754], [2.553, -1.474, 7.754], [0.0, 0.0, 8.259], [1.258, 2.179, 8.259], [2.516, 4.358, 8.259], [3.774, 6.537, 8.259], [5.032, 8.715, 8.259], [2.516, 0.0, 8.259], [3.774, 2.179, 8.259], [5.032, 4.358, 8.259], [6.29, 6.537, 8.259], [7.548, 8.715, 8.259], [0.004, -0.0, 9.906], [1.259, 2.175, 9.906], [2.512, 4.361, 9.905], [3.769, 6.539, 9.906], [5.027, 8.715, 9.906], [2.514, 0.001, 9.739], [3.764, 2.181, 9.739], [5.024, 4.366, 9.738], [6.278, 6.538, 9.738], [7.541, 8.721, 9.739], [2.568, 1.417, 10.321], [3.829, 3.602, 10.308], [5.073, 5.786, 10.322], [6.343, 7.954, 10.309], [1.315, -0.755, 10.32], [4.981, 1.478, 10.336], [6.238, 3.666, 10.344], [7.492, 5.836, 10.346], [8.759, 8.018, 10.335], [3.733, -0.704, 10.348], [1.99, 1.781, 12.76], [3.136, 3.971, 12.553], [4.473, 6.127, 12.813], [5.676, 8.366, 12.561], [0.708, -0.438, 12.748], [4.507, 1.749, 11.842], [5.771, 3.942, 11.839], [7.019, 6.102, 11.84], [8.284, 8.293, 11.843], [3.281, -0.444, 11.842], [0.595, 1.104, 12.814], [1.929, 3.264, 12.571], [3.082, 5.454, 12.745], [4.362, 7.674, 12.757], [5.685, 9.765, 12.564], [3.072, 1.119, 11.835], [4.338, 3.307, 11.837], [5.56, 5.503, 11.837], [6.851, 7.66, 11.836], [1.824, -1.044, 11.833], [6.179, 2.801, 14.711], [8.147, 6.248, 14.736], [10.154, 10.074, 14.82], [8.722, 3.639, 14.819], [10.706, 7.456, 14.711], [12.702, 10.877, 14.737], [4.203, 3.769, 16.267], [6.33, 7.48, 16.278], [8.322, 11.109, 16.373], [6.757, 4.749, 16.368], [8.752, 8.406, 16.267], [10.899, 12.102, 16.278], [7.216, 4.466, 18.734], [9.312, 8.097, 18.734], [11.409, 11.729, 18.734], [7.413, 1.931, 18.734], [9.509, 5.563, 18.734], [11.606, 9.194, 18.734], [5.329, 5.555, 20.158], [7.426, 9.187, 20.158], [9.522, 12.818, 20.158], [5.526, 3.021, 20.158], [7.622, 6.652, 20.158], [9.719, 10.284, 20.158], [6.168, 2.65, 22.515], [8.264, 6.282, 22.515], [10.361, 9.913, 22.515], [8.461, 3.747, 22.515], [10.558, 7.378, 22.515], [12.654, 11.01, 22.515], [4.281, 3.74, 23.94], [6.377, 7.371, 23.94], [8.474, 11.002, 23.94], [6.574, 4.836, 23.94], [8.671, 8.468, 23.94], [10.767, 12.099, 23.94]]}, "notes_on_the_results": {"warnings": ["The ceramic's top, from which the height is taken, is at its highest C, and 0.26 Å above the bare face's. Of the atoms in its outer 1 Å, 6 of 20 C have risen by 0.19 to 0.26 Å. The rest have kept their heights within 0.1 Å.", "The film lies on a thinner slab than the surface energy is for, and wasn't tried on a thicker one.", "Ga(010) is a costly face of α-Ga (1.32 J/m², against 0.75 for (100) by the same method), so it overstates how strongly gallium can hold."]}, "run_times": ["search of a film's placings with PET-MAD (116 atoms): 72 s on 16 vCPUs (AMD EPYC).", "r²SCAN+rVV10 relaxation of a slab, 5 runs (36 to 116 atoms): 69 to 209 s each on 16 vCPUs (AMD EPYC, Intel Xeon).", "r²SCAN+rVV10 levels of a slab (116 atoms): 65 s on 16 vCPUs (Intel Xeon)."]}